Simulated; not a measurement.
{"formula": "Cs3Ag2PuCl9", "space_group": "P-3m1", "property": "orbital make-up of the electronic states", "method": {"name": "r²SCAN+U (U = 1 eV on Pu), with Löwdin's projections of the states", "program": "dft", "known_error": "We haven't tested it with a U on an f shell, and without a U another choice of orbitals often changes a share by 10 to 60% of itself, and typically moves a centre by 0.1 eV, or by 0.3 for an early metal's d and 0.7 for a metal's p."}, "notes": ["The DFT code projects the states on free atoms' orbitals, made orthogonal by Löwdin's method, and our own script averages over energy, so counts and shares are approximate.", "A shell's centre is the mean energy of the middle 80% of its filled states, over all its element's atoms, and its marks are the means around their 10% and 90% points. Its count includes its share of the bonds, so a formally empty shell has one too.", "Energies are from the Fermi level, and states are counted down to −12 eV, or −17 for Cs 5p, Pu 6d and Cl 3p. A shell may have gaps between its marks, so its centre is a mean and needn't be a level. Weight in a distant band can pull a mark far out, and the centre too.", "The U lowers the filled states of the shell that it acts on and raises the empty ones, so these figures depend on its size.", "In reality the 5f states of Pu are much changed by spin–orbit coupling and by correlation, which are left out, so their figures are only a rough guide.", "Densities of states are of both spins, and are converged to about 5%, except beside narrow peaks and in dips. Those at the Fermi level are averaged over about 0.1 eV, so beside a steep edge they take in its tail.", "The empty d shell of Cs isn't projected on, though those of Ca, Sr and Ba are. So the other atoms' figures take in part of that weight, and can read up to about a fifth higher than they would beside one of those three.", "The rest of the states lies in shells that aren't named, such as most elements' outer s, or in no orbital, as between the atoms. Most metals' empty p shells aren't projected on, so their neighbours' counts and shares take in part of that weight.", "The d shell of Pu is wide enough to take in part of the neighbours' states, so its weight in the filled states and at the Fermi level can be too high.", "These states are calculated without spin–orbit coupling, which would split Cs 5p.", "The remaining notes are on the crystal's structure and ground state.", "r²SCAN+U can choose the wrong magnetic order, or give one to a crystal that really has none."], "caution": "The crystal's structure or ground state is in some doubt; see the notes after the results.", "structure": {"cell": {"a": 7.554, "c": 9.324}, "sites": [["Cs", "1a", 0, 0, 0], ["Cs", "2d", "1/3", "2/3", 0.304], ["Ag", "2d", "1/3", "2/3", 0.8499], ["Pu", "1b", 0, 0, 0.5], ["Cl", "3e", 0.5, 0, 0], ["Cl", "6i", 0.1668, 0.8332, 0.662]], "relaxed_in": "r²SCAN+U (U = 1 eV on Pu)", "starting_structure": "a calculated one from the Alexandria database"}, "values": {"filled_shells": {"Cs 5p": {"electrons_per_atom": 6.0, "centre_eV": -7.51, "lower_mark_eV": -7.6, "upper_mark_eV": -7.4}, "Ag 4d": {"electrons_per_atom": 9.8, "centre_eV": -2.52, "lower_mark_eV": -4.1, "upper_mark_eV": -1.1}, "Pu 6d": {"electrons_per_atom": 2.1, "centre_eV": null, "lower_mark_eV": null, "upper_mark_eV": -2.8}, "Pu 5f": {"electrons_per_atom": 5.0, "centre_eV": -1.99, "lower_mark_eV": -3.3, "upper_mark_eV": -0.7}, "Cl 3p": {"electrons_per_atom": 5.5, "centre_eV": -2.79, "lower_mark_eV": -4.3, "upper_mark_eV": -1.4}}, "states_at_the_fermi_level_per_eV_per_atom": 0.38, "mean_states_per_eV_per_atom_in_ranges_from_the_fermi_level": {"−1.5 to 0 eV": 0.48, "−0.3 to 0 eV": 0.5, "0 to 0.3 eV": 0.22, "0 to 1.5 eV": 0.13}, "shares_at_the_fermi_level_percent": {"Pu 5f": 42, "Cl 3p": 32, "Ag 4d": 23, "the rest": 2}, "states_at_the_fermi_level_per_eV_per_atom_of_its_element": {"Ag 4d": 0.66, "Pu 6d": 0.027, "Pu 5f": 2.41, "Cl 3p": 0.2}}, "ground_state": {"method": "r²SCAN+U", "program": "dft", "energy_above_hull_meV_per_atom": 9, "magnetic_order": "ferromagnetic", "kind_of_order_is_decided_in_this_method": false}, "notes_on_the_results": {"notes": ["Part of Pu 6d lies far down, among the s bands, which pull its lower mark down to −15.3 eV, and can pull its centre too, which comes out at −6.29 eV, so neither is given as a value.", "Within 1.5 eV of the Fermi level the density of states, per eV and atom and averaged over about 0.1 eV, is highest (3.00) at the lower end of that range. Within 1.5 eV of the Fermi level it is lowest (0.000) at the upper end of that range.", "The remaining notes are on the crystal's structure and ground state.", "The ground state's moments on plutonium are the spins alone, without the orbital moments that spin–orbit coupling brings. The real moments on plutonium, and their order, may be quite different, or they may vanish.", "The magnetic order is undecided, since the lowest states are too close to rank with confidence.", "An order of the f orbitals strains the crystal by up to 0.7% and shifts atoms by up to 0.02 Å, which is averaged out in the structure that is given.", "The electrons with a U may settle in several states, and this is the lowest that a search found in this cell.", "The ground state's Fermi level lies about 0.2 eV below a gap of about 0.7 eV, with 1 hole between them for every 15 atoms.", "The crystal comes out as a metal with its U, which suits insulators: a U favours moments, and an order of charges or orbitals that would open a gap can be missed."]}, "run_times": {"this_property": ["r²SCAN+U single point with density of states (15 atoms, 144 k-points, 700-point k-mesh for the density of states, spin-polarised): 3.3 min on 16 vCPUs (Intel Xeon)."]}}